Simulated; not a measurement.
{"formula": "W2MoSe4S2", "space_group": "P3m1", "property": "refractive index and optical absorption", "method": {"name": "r²SCAN+rVV10 by independent particles, moved to HSE06's gap, without excitons, local fields, phonons or spin–orbit coupling", "program": "dft", "known_error": "In our tests on 54 crystals with direct gaps over 1.2 eV, it missed the refractive index measured below the gap by 3% on average, while Abbe numbers were about a quarter too high, and absorption near the edge was often only half the measured."}, "notes": ["Local fields would lower the index and the absorption most for light polarised perpendicular to its layers. In our tests on four layered semiconductors, that index less the one within the layers was 0.2 to 0.6 too high, so a large birefringence may be half the real one, and a small one many times too small or of the wrong sign. If p, d or f levels of W form a band edge, spin–orbit coupling mixes them, which can brighten a weak or forbidden transition, though not one that parity forbids, and can shrink the spread between polarisations.", "The onsets share the error of HSE06's gap. In our tests on 150 semiconductors to which it gave 1 to 4 eV, HSE06 missed the measured gap by 0.3 eV on average, and was up to about 1 eV too narrow in ionic ones.", "The remaining notes are on the crystal's structure and ground state.", "With spin–orbit coupling a gap in r²SCAN+rVV10 is usually too narrow, so it needn't be nearer the real one than the gap without."], "caution": "Some of these results are doubtful; see the notes after them.", "values": {"refractive_index_at_long_wavelengths": 3.42, "electronic_permittivity": 11.7, "refractive_index_at_589_nm": 4.21, "refractive_index_at_589_nm_by_polarisation": {"across c": 4.66, "along c": 3.16}, "birefringence_at_long_wavelengths": 0.738, "birefringence_at_589_nm": 1.492, "abbe_number": null, "onset_of_direct_absorption_at_1_per_μm_eV": 1.89, "onset_above_band_gap_eV": 0.79, "onset_of_direct_absorption_at_10_per_μm_eV": 2.17, "direct_absorption_at_589_nm_per_μm": 8.7, "efficiency_of_an_ideal_solar_cell_0.5_μm_thick_by_direct_absorption_percent": 13.2}, "structure": {"cell": {"a": 3.254, "c": 19.984}, "sites": [["W", "1a", 0, 0, 0], ["W", "1b", "1/3", "2/3", 0.32], ["Mo", "1a", 0, 0, 0.6505], ["Se", "1a", 0, 0, 0.2358], ["Se", "1a", 0, 0, 0.4042], ["Se", "1b", "1/3", "2/3", 0.5667], ["Se", "1b", "1/3", "2/3", 0.7344], ["S", "1b", "1/3", "2/3", 0.0768], ["S", "1b", "1/3", "2/3", 0.9232]], "relaxed_in": "r²SCAN+rVV10", "starting_structure": "a calculated one from the Alexandria database"}, "ground_state": {"method": "r²SCAN+rVV10", "program": "dft", "energy_above_hull_meV_per_atom": 21, "magnetic_order": "none"}, "notes_on_the_results": {"notes": ["Every transition is moved up by 0.27 eV, which makes the least direct gap 1.16 eV, as in HSE06. The band gap in HSE06 is 1.10 eV, and without phonons nothing is absorbed between the two.", "The transition across r²SCAN+rVV10's least direct gap, at H, is weak: its Kane energy 2|p|²/m is 0.01 eV, as a mean over polarisations (0.02 across c and 0.00 along c). The first transition at that point whose mean Kane energy is 1 eV or more lies 0.75 eV higher.", "Direct absorption that is under 1 per μm, but can still matter in a thick piece, begins at the least direct gap of 1.16 eV.", "Some polarisation reaches 1 per μm at 1.88 eV, and at 2.54 eV all of them do, a spread of 0.66 eV. By axis, it is first reached at 1.88 eV across c and 2.54 eV along c.", "Up to 8 eV, the mean ε₂, smoothed, has peaks of 15 at 3.5 eV and 13 at 5.1 eV.", "Light of 589 nm lies above the direct gap, so the index there is the real part of a complex one, which we haven't tested and which can change fast with the wavelength. The mean index rises by 0.3591 from 656 to 486 nm, for an Abbe number of 9.0, which doesn't count, since the crystal absorbs at or near those wavelengths.", "Sunlight (AM1.5G) offers 44.2 mA/cm² above the band gap of 1.10 eV, of which a film 500 nm thick on a mirror, with no reflection at its front, absorbs 18.3 by direct transitions. With only the radiative loss of a perfect absorber with that gap, a film's efficiency would be 13.2%.", "Spin–orbit coupling, which is left out, narrows the least direct gap by 0.31 eV, and may move the onsets by as much. The absorption at 589 nm could then be much stronger. A solar cell's efficiency could be far from this one.", "The remaining notes are on the crystal's structure and ground state.", "At its size, the gap in r²SCAN+rVV10 is typically 20 to 40% too narrow, by our tests, and can be under half the real one."]}, "run_times": {"this_property": ["HSE06 single point with band energies (9 atoms, 144 k-points, bands at 3 k-points): 59 s on 16 vCPUs (AMD EPYC).", "HSE06 single point (9 atoms, 144 k-points): 68 s on 16 vCPUs (AMD EPYC).", "r²SCAN+rVV10 single point with independent-particle optics, 2 runs (9 atoms, 225 k-points): 43 s (1 k-point for the optics, 29 empty bands) and 3.8 min (51 empty bands) on 4 vCPUs (AMD EPYC).", "Together these used 52 vCPU-minutes."]}}